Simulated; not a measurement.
{"formula": "Sn7GeO16", "space_group": "Immm", "property": "quasiparticle band gap", "method": {"name": "G₀W₀ from r²SCAN, without phonons or spin–orbit coupling, but for the values that name the coupling", "program": "dft", "known_error": "In our tests on 25 oxides such as SnO₂, CaO and LaAlO₃, G₀W₀ from r²SCAN missed 12 measured band gaps by 0.4 eV on average, either way, and lay 0.3 above 13 edges of absorption."}, "notes": ["Whether the gap is direct is left open, since the calculated cell is nearly 4 copies of a smaller one, whose bands it folds together.", "For the gap with spin–orbit coupling, each band edge is moved as the coupling moves it in r²SCAN.", "Excitons absorb light below this gap: by some tens of meV in a covalent semiconductor, by up to several tenths of an eV in an oxide, and by 1 to 4 eV where molecular ions or separate groups, such as NO₂⁻ or VO₄³⁻, hold them.", "The DFT code gives the quasiparticle levels, and our own scripts extrapolate them in plane waves and k-points and interpolate them onto a denser mesh of k-points."], "structure": {"cell": {"a": 6.671, "b": 6.682, "c": 12.634}, "sites": [["Sn", "2a", 0, 0, 0], ["Sn", "4i", 0, 0, 0.2544], ["Sn", "4j", 0.5, 0, 0.1233], ["Sn", "4j", 0.5, 0, 0.3765], ["Ge", "2c", 0.5, 0.5, 0], ["O", "4e", 0.3035, 0, 0], ["O", "4f", 0.2051, 0.5, 0], ["O", "8l", 0, 0.1872, 0.3849], ["O", "8l", 0, 0.1944, 0.1268], ["O", "8m", 0.3064, 0, 0.2491]], "relaxed_in": "r²SCAN", "starting_structure": "an ordered model of a disordered alloy, made by putting other elements into a structure from the Materials Project or the Crystallography Open Database and relaxing it with the learned potential PET-OMat"}, "values": {"band_gap_eV": 3.33, "gap_type": null, "least_direct_gap_eV": null, "numerical_error_eV": 0.07, "quasiparticle_weight_at_valence_top": 0.77, "quasiparticle_weight_at_conduction_bottom": 0.84, "gap_between_the_same_states_in_r²SCAN_eV": 1.75, "gap_between_the_same_states_with_bare_exchange_eV": 11.4, "band_gap_with_spin_orbit_eV": 3.33}, "ground_state": {"method": "r²SCAN", "program": "dft", "energy_above_hull_meV_per_atom": 20, "band_gap_eV": 1.75, "band_gap_with_spin_orbit_eV": 1.75, "magnetic_order": "none"}, "notes_on_the_results": {"notes": ["On 27 k-points, with the screening and the empty bands cut off at 100 eV, G₀W₀'s gap is an unconverged 2.93 eV. Extrapolating the mesh, from 9 and 27 points, changes that by +0.01 eV. Extrapolating the basis, by runs with harder PAW files and cutoffs of up to 260 eV on a coarser mesh, and by a remainder that is fitted to higher cutoffs in small cells, changes it by +0.39 eV. The numerical error is about ±0.07 eV, mostly from the basis.", "Spin–orbit coupling changes r²SCAN's gap by under 0.02 eV."]}, "run_times": {"this_property": ["G₀W₀@r²SCAN quasiparticle energies with their ground state, 3 runs (24 atoms): from 17 s (4 k-points, 743 bands, 100 eV screening cutoff) to 49 s (4 k-points, 820 bands, 105 eV screening cutoff) on 4 vCPUs (AMD EPYC), summing to 87 s.", "G₀W₀@r²SCAN quasiparticle energies with their ground state, 3 runs (24 atoms): from 16 s (3×3×3 k-mesh, 743 bands, 100 eV screening cutoff) to 1.7 min (4 k-points, 2,813 bands, 260 eV screening cutoff) on 16 vCPUs (AMD EPYC), summing to 2.4 min.", "r²SCAN single point with band energies (24 atoms, 32 k-points, bands at 7 k-points): 13 s on 4 vCPUs (Intel Xeon).", "r²SCAN+SOC single point with band energies (24 atoms, 32 k-points, with a search for the band edges over many further k-points): 21 s on 16 vCPUs (AMD EPYC).", "Together these used 50 vCPU-minutes."]}}